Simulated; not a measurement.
{"formula": "Rb2Ga2P2S9", "space_group": "Pmn2_1", "property": "effective masses", "method": {"name": "r²SCAN+rVV10 without spin–orbit coupling or phonons, as the bare bands' conductivity masses, averaged over each edge's carriers at 300 K", "program": "The DFT code and BoltzTraP2 26.3.1", "known_error": "We have no test on bands as narrow as its holes', whose masses depend strongly on the functional, and whose real carriers often hop as small polarons, while in our tests the electrons' masses of 12 semiconductors were 8% off HSE06's."}, "notes": ["A carrier's mass is the harmonic mean over directions.", "The distance to the next band is the least at one k-point, among the states within 0.1 eV of the edge.", "Values are capped at 50 mₑ. A heavier mass is only rough, and the interpolation's noise can make it far too light.", "Coordinates of k are in the reciprocal axes of the conventional cell.", "The remaining notes are on the crystal's structure and ground state.", "The gap in r²SCAN+rVV10 is typically 20 to 30% too narrow, by our tests."], "structure": {"cell": {"a": 7.06, "b": 11.841, "c": 9.64}, "sites": [["Rb", "2a", 0, 0.0988, 0], ["Rb", "2a", 0, 0.6135, 0.3413], ["Ga", "4b", 0.2422, 0.2967, 0.3019], ["P", "2a", 0, 0.0563, 0.4227], ["P", "2a", 0, 0.3125, 0.6179], ["S", "2a", 0, 0.1328, 0.6222], ["S", "2a", 0, 0.3468, 0.8176], ["S", "2a", 0, 0.3587, 0.1744], ["S", "2a", 0, 0.6486, 0.6898], ["S", "2a", 0, 0.8945, 0.468], ["S", "4b", 0.242, 0.1005, 0.3171], ["S", "4b", 0.2422, 0.3718, 0.5238]], "relaxed_in": "r²SCAN+rVV10", "starting_structure": "a measured one from the Crystallography Open Database"}, "values": {"electron_mass_mₑ": 1.5, "electron_masses_by_direction_mₑ": {"along a": 0.55, "along c": 5.8, "along b": "over 50"}, "electron_density_of_states_mass_mₑ": 3.3, "effective_density_of_conduction_states_at_300_K_per_cm3": 1.5e+20, "conduction_bottom_at": "zone-boundary point k = (0, 0.5, 0)", "distance_to_the_next_conduction_band_eV": 0.0, "hole_mass_mₑ": 3.1, "hole_masses_by_direction_mₑ": {"along b": 1.5, "along c": 4.9, "along a": 10}, "hole_density_of_states_mass_mₑ": 4.4, "effective_density_of_valence_states_at_300_K_per_cm3": 2.3e+20, "valence_top_at": "zone-boundary point k = (0, 0.5, 0)", "distance_to_the_next_valence_band_eV": 0.0}, "ground_state": {"method": "r²SCAN+rVV10", "program": "dft", "energy_above_hull_meV_per_atom": 0, "magnetic_order": "none"}, "notes_on_the_results": {"notes": ["Electrons, whose edge lies at the zone-boundary point k = (0, 0.5, 0): 0.55 mₑ along a, 5.83 along c and 94 along b, with a harmonic mean of 1.49. Their density-of-states mass, with all bands and valleys, is 3.35 mₑ. At the edge's own wavevector, the next band lies 0.33 eV higher. Among the states within 0.1 eV of the edge, that vertical distance falls to zero."]}, "run_times": {"this_property": ["r²SCAN+rVV10 single point with band energies, 6 runs (30 atoms, 12 k-points): from 22 s (bands at 20 k-points) to 2.5 min (bands at 320 k-points) on 16 vCPUs (AMD EPYC), summing to 9.3 min.", "r²SCAN+rVV10 single point with band energies (30 atoms, 12 k-points, bands at 2 k-points): 40 s on 4 vCPUs (AMD EPYC).", "BoltzTraP2, band interpolation and Boltzmann transport (30 atoms, 9 bands, 384 irreducible k-points): 8 s on 4 vCPUs (AMD EPYC).", "Together these used 2.5 vCPU-hours."]}}